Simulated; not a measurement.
{"material": "Hf0.5Zr0.5O2, as a (101) film at +2% biaxial strain", "wanted": "its permittivity, stiffness and piezoelectric constants", "series": ["Hf0.5Zr0.5O2, in a cell of 32 formula units, as a film at +2% strain: the film's plane changes", "Hf0.5Zr0.5O2, in a cell of 32 formula units, as a (101) film: the strain changes", "Fluorite oxides, in a cell of 32 formula units, as a (101) film at +2% strain: the host changes"], "method": "Plane-wave PAW DFT in our DFT code, at 0 K, in a neutral periodic cell of 32 formula units, Hf16Zr16O64, with a smooth cutoff centred at 570 eV (510 in HSE06). Structures were searched with the learned potential PET-MAD, and relaxed on the forces of r²SCAN+rVV10. The cations are in one fixed quasi-random arrangement. The film is a bulk cell with no surfaces, whose plane is held at this strain from the same composition's stress-free polar phase (positive is tensile). It can stretch and shear out of that plane. The other phases are clamped to that plane, each in the lowest of the orientations that fit it best. One that wasn't found may last in an orientation that fits less well. Values in r²SCAN, PBEsol and LDA are each relaxed again in that functional, on its own lattice. Gaps are between the last filled and the first empty level on four k-points that include Γ, after a search for lower electronic states, and HSE06's are on the r²SCAN+rVV10 structures. Optical permittivities and Born charges are by perturbation theory, on k-points that our DFT code refines. The ions' harmonic response, the stiffness and the Berry phases are by finite differences on the k-point (¼, ¼, ¼).", "definitions": "Permittivities are relative and at fixed strain, stiffnesses are at fixed field, and piezoelectric constants are the proper ones. All are those of one domain, with no part from moving walls, hopping defects or a change of phase. Axes 1, 2 and 3 are x, y and z, which lie along or near each cell's a, b and c. In the polar phase a is the long axis, and c points along the polarisation as counted from the fluorite structure. The tetragonal phase has a cell like the fluorite's, and its fourfold axis is that of its largest shift, which is usually a. d33f is along the normal of the film, with the plane across it clamped. A mean is a third of the trace. Stiffnesses are the slopes of the stress in the strained state, and C13 is that of σ3. The effective polar frequency is that at which one vibration with all the Born charges' strength would give the ions' part of the permittivity. The shifts are means along axis 3, for a field or a strain along it, and linearity is tested only there. Coordinations are Hoppe's effective ones.", "known_errors": ["Mean errors of r²SCAN+rVV10 against measurements at room temperature, with marks that were set beforehand: monoclinic and polar fluorites' static permittivity, 17% on 4 values (mark 25%); bulk yttria-stabilised zirconia's static permittivity, 21% on 4 values (mark 20%) and 44% on 1 change with doping, which misses; doped tetragonal and cubic films' static permittivity, 41% on 6 values (mark 25%), which misses; yttria-stabilised zirconia's optical permittivity, 9% on 1 value (mark 10%).", "For HfO2 and its alloys alone, the sizes were off by these amounts: static permittivity −31 to +145% (8 values).", "For ZrO2 and its alloys alone, the sizes were off by these amounts: static permittivity −11 to +27% (6 values); optical permittivity +9% (1 value).", "Laboratories differ by up to about half on these permittivities. Stiffnesses, piezoelectric constants, strained films and uncompensated vacancies weren't checked against measurements.", "Against denser k-meshes, in one or two doped cells, the semilocal permittivities, stiffnesses and e33 moved by 0.2% at most, and the shears' e by under 2%, but the one k-point splits tetragonal HfO2's two equal principal values by up to 6%.", "In 16 polar cells VASP, along our DFT code's patterns of shifts, differed on average by 2.9% in the ions' part of ε33, 3.7% in e33 and 0.6% in C33.", "In 3 doped hafnias, the standard deviation between two or three quasi-random arrangements was 0 to 2% in the monoclinic phase's mean static permittivity, 1 to 5% in the polar one's, 18 to 39% in the tetragonal one's and 7 to 43% in e33.", "In 5 doped zirconias, the standard deviation between two or three quasi-random arrangements was 0 to 1% in the monoclinic phase's mean static permittivity, 1 to 10% in the polar one's, 2 to 7% in the tetragonal one's and 3 to 32% in e33."], "doubts": ["Some of these results are doubtful; see the notes after them."], "phases": {"polar orthorhombic (Pca2₁)": {"mean_static_permittivity": {"r²SCAN+rVV10": 25.3, "r²SCAN": 26.4, "PBEsol": 26.9, "LDA": 25.0}, "static_permittivity_normal_to_the_film": {"r²SCAN+rVV10": 22.9, "r²SCAN": 23.8, "PBEsol": 24.0, "LDA": 22.5}, "static_permittivity_11_22_33": {"r²SCAN+rVV10": [20.9, 28.6, 26.5], "r²SCAN": [21.2, 30.1, 28.0], "PBEsol": [22.2, 30.9, 27.6], "LDA": [21.0, 28.6, 25.3]}, "mean_optical_permittivity": {"r²SCAN+rVV10": 4.9, "r²SCAN": 4.87, "PBEsol": 5.33, "LDA": 5.33}, "e33_C_per_m2": {"r²SCAN+rVV10": -1.57, "r²SCAN": -1.59, "PBEsol": -1.51, "LDA": -1.54}, "e31_C_per_m2": {"r²SCAN+rVV10": -2.36, "r²SCAN": -2.89, "PBEsol": -2.28, "LDA": -1.72}, "e32_C_per_m2": {"r²SCAN+rVV10": -1.69, "r²SCAN": -1.86, "PBEsol": -1.65, "LDA": -1.46}, "e15_C_per_m2": {"r²SCAN+rVV10": -0.32, "r²SCAN": -0.41, "PBEsol": -0.32, "LDA": -0.21}, "e24_C_per_m2": {"r²SCAN+rVV10": 0.73, "r²SCAN": 0.71, "PBEsol": 0.79, "LDA": 0.83}, "d33f_pm_per_V": {"r²SCAN+rVV10": -2.62, "r²SCAN": -2.97, "PBEsol": -2.57, "LDA": -2.07}, "C11_C22_C33_GPa": {"r²SCAN+rVV10": [328, 399, 383], "r²SCAN": [291, 392, 382], "PBEsol": [318, 383, 368], "LDA": [366, 407, 383]}, "C23_C13_C12_GPa": {"r²SCAN+rVV10": [119, 90, 110], "r²SCAN": [115, 76, 93], "PBEsol": [117, 91, 109], "LDA": [128, 111, 133]}, "C44_C55_C66_GPa": {"r²SCAN+rVV10": [84, 75, 116], "r²SCAN": [82, 64, 109], "PBEsol": [78, 69, 110], "LDA": [83, 81, 121]}, "gap_eV": {"r²SCAN+rVV10": 4.48, "r²SCAN": 4.49, "PBEsol": 3.95, "LDA": 3.95, "HSE06": 5.63}, "lattice_constants_A": {"r²SCAN+rVV10": [5.26, 5.141, 5.072], "r²SCAN": [5.278, 5.152, 5.084], "PBEsol": [5.25, 5.135, 5.064], "LDA": [5.203, 5.097, 5.024]}, "what_explains_them_in_r²SCAN+rVV10": {"angles_deg": [89.9, 92.1, 89.9], "volume_per_cation_site_A3": 34.26, "density_g_per_cm3": 8.087, "by_element": {"Hf": {"coordination": 6.7, "bond_A": 2.144, "bader_charge_e": 2.74, "mean_born_charge_e": 5.25, "shift_against_O_pm_per_MV_per_cm": 0.84, "shift_against_O_pm_per_percent_of_strain": -1.09}, "Zr": {"coordination": 6.7, "bond_A": 2.155, "bader_charge_e": 2.69, "mean_born_charge_e": 5.34, "shift_against_O_pm_per_MV_per_cm": 0.93, "shift_against_O_pm_per_percent_of_strain": -1.19}, "O": {"coordination": 3.4, "bond_A": 2.149, "bader_charge_e": -1.36, "mean_born_charge_e": -2.65}}, "mean_stress_in_the_plane_GPa": 6.9, "anions'_mean_polar_shift_A": 0.266, "effective_polar_frequency_per_cm": 288, "ions'_part_of_the_permittivity_33": {"linear": 21.6, "between fields of ±1 MV/cm": 21.6}, "with_the_ions_clamped": {"e33_C_per_m2": 0.63, "C33_GPa": 427}, "ions'_part_of_e33_C_per_m2": {"linear": -2.2, "between strains of ±0.5%": -2.2}}}, "tetragonal (P4₂/nmc)": {"orientation": "It has its fourfold axis at about 45° to the film's normal.", "mean_static_permittivity": {"r²SCAN+rVV10": 35.7, "r²SCAN": 35.3, "PBEsol": 35.9, "LDA": 34.3}, "static_permittivity_normal_to_the_film": {"r²SCAN+rVV10": 30.3, "r²SCAN": 30.6, "PBEsol": 30.6, "LDA": 28.6}, "static_permittivity's_principal_values": {"r²SCAN+rVV10": [18.5, 43.0, 45.7], "r²SCAN": [18.7, 42.4, 44.9], "PBEsol": [20.0, 41.7, 46.0], "LDA": [19.8, 39.1, 44.0]}, "mean_optical_permittivity": {"r²SCAN+rVV10": 4.89, "r²SCAN": 4.86, "PBEsol": 5.32, "LDA": 5.34}, "gap_eV": {"r²SCAN+rVV10": 4.81, "r²SCAN": 4.82, "PBEsol": 4.26, "LDA": 4.23, "HSE06": 5.97}, "lattice_constants_A": {"r²SCAN+rVV10": [5.06, 5.141, 5.201], "r²SCAN": [5.069, 5.152, 5.22], "PBEsol": [5.053, 5.135, 5.184], "LDA": [5.018, 5.097, 5.127]}, "share_of_Hf_and_Zr_with_eight_bonds_of_those_that_vacancies_allow": {"r²SCAN+rVV10": 0.62, "r²SCAN": 0.5, "PBEsol": 0.5, "LDA": 0.62}, "what_explains_them_in_r²SCAN+rVV10": {"angles_deg": [90.1, 92.9, 90.1], "volume_per_cation_site_A3": 33.78, "density_g_per_cm3": 8.202, "by_element": {"Hf": {"coordination": 6.3, "bond_A": 2.122, "bader_charge_e": 2.73, "mean_born_charge_e": 5.25, "shift_against_O_pm_per_MV_per_cm": 0.56}, "Zr": {"coordination": 6.6, "bond_A": 2.151, "bader_charge_e": 2.7, "mean_born_charge_e": 5.36, "shift_against_O_pm_per_MV_per_cm": 0.52}, "O": {"coordination": 3.3, "bond_A": 2.14, "bader_charge_e": -1.36, "mean_born_charge_e": -2.65}}, "mean_stress_in_the_plane_GPa": 1.8, "anions'_mean_tetragonal_shift_along_a_b_c_A": [0.03, 0.0, 0.29], "effective_polar_frequency_per_cm": 235, "ions'_part_of_the_permittivity_33": {"linear": 14.0, "between fields of ±1 MV/cm": 14.0}}}, "monoclinic (P2₁/c)": {"orientation": "It has its long axis (when stress-free) at about 45° to the film's normal, its twofold axis in the film's plane and the normal within its obtuse angle.", "mean_static_permittivity": {"r²SCAN+rVV10": 18.9, "r²SCAN": 19.1, "PBEsol": 19.7, "LDA": 18.8}, "static_permittivity_normal_to_the_film": {"r²SCAN+rVV10": 21.0, "r²SCAN": 21.1, "PBEsol": 21.6, "LDA": 20.6}, "static_permittivity's_principal_values": {"r²SCAN+rVV10": [16.8, 18.6, 21.5], "r²SCAN": [16.5, 19.1, 21.8], "PBEsol": [17.0, 19.6, 22.4], "LDA": [16.7, 18.5, 21.3]}, "mean_optical_permittivity": {"r²SCAN+rVV10": 4.88, "r²SCAN": 4.84, "PBEsol": 5.29, "LDA": 5.3}, "gap_eV": {"r²SCAN+rVV10": 4.66, "r²SCAN": 4.65, "PBEsol": 4.08, "LDA": 4.1, "HSE06": 5.77}, "lattice_constants_A": {"r²SCAN+rVV10": [5.014, 5.141, 5.106], "r²SCAN": [5.02, 5.152, 5.134], "PBEsol": [5.003, 5.135, 5.103], "LDA": [4.971, 5.097, 5.046]}, "what_explains_them_in_r²SCAN+rVV10": {"angles_deg": [90.0, 94.6, 90.0], "volume_per_cation_site_A3": 32.79, "density_g_per_cm3": 8.45, "by_element": {"Hf": {"coordination": 6.7, "bond_A": 2.111, "bader_charge_e": 2.72, "mean_born_charge_e": 5.21, "shift_against_O_pm_per_MV_per_cm": 0.53}, "Zr": {"coordination": 6.7, "bond_A": 2.123, "bader_charge_e": 2.68, "mean_born_charge_e": 5.29, "shift_against_O_pm_per_MV_per_cm": 0.56}, "O": {"coordination": 3.4, "bond_A": 2.113, "bader_charge_e": -1.35, "mean_born_charge_e": -2.62}}, "mean_stress_in_the_plane_GPa": -10.9, "effective_polar_frequency_per_cm": 354, "ions'_part_of_the_permittivity_33": {"linear": 13.3, "between fields of ±1 MV/cm": 13.3}}}}, "changes": {"from": "Hf0.5Zr0.5O2, as a (101) film at 0% biaxial strain", "the polar phase's static permittivity normal to the film": {"r²SCAN+rVV10": 0.9, "r²SCAN": 1.2, "PBEsol": 1.0, "LDA": 0.8, "methods_agree_on_the_sign": "yes"}, "the polar phase's e33, in C/m²": {"r²SCAN+rVV10": -0.05, "r²SCAN": -0.21, "PBEsol": -0.07, "LDA": 0.08, "methods_agree_on_the_sign": "no"}, "the polar phase's d33 with its plane clamped, in pm/V": {"r²SCAN+rVV10": 1.09, "r²SCAN": 1.14, "PBEsol": 1.15, "LDA": 1.11, "methods_agree_on_the_sign": "yes"}, "the tetragonal phase's static permittivity normal to the film, with its fourfold axis at about 45° to the film's normal": {"r²SCAN+rVV10": -18.1, "r²SCAN": -29.2, "PBEsol": -20.4, "LDA": -10.1, "methods_agree_on_the_sign": "yes"}}, "r²SCAN+rVV10_structure_of_the_polar_phase": {"cell_A": [[10.519, 0.01, -0.187], [0.0, 10.281, 0.0], [-0.192, 0.01, 10.142]], "fractional_positions": {"Hf": "0.9847 0.9909 0.0006; 0.9848 0.9902 0.5010; 0.0159 0.7570 0.2501; 0.9846 0.4905 0.5001; 0.0154 0.2563 0.7490; 0.7347 0.7585 0.5007; 0.7346 0.2593 0.5009; 0.5158 0.7556 0.7489; 0.5155 0.7557 0.2491; 0.4843 0.4910 0.0004; 0.4845 0.4910 0.5005; 0.5154 0.2570 0.7494; 0.2658 0.9928 0.2492; 0.2347 0.7598 0.0011; 0.2350 0.7591 0.5007; 0.2346 0.2589 0.0002", "Zr": "0.0151 0.7558 0.7489; 0.9861 0.4913 0.0012; 0.0154 0.2548 0.2489; 0.7649 0.9949 0.7488; 0.7652 0.9935 0.2503; 0.7351 0.7588 0.0011; 0.7646 0.4939 0.7488; 0.7647 0.4945 0.2498; 0.7354 0.2594 0.0010; 0.4848 0.9911 0.0008; 0.4853 0.9903 0.5014; 0.5142 0.2562 0.2496; 0.2644 0.9941 0.7497; 0.2651 0.4944 0.7489; 0.2649 0.4952 0.2489; 0.2348 0.2582 0.5007", "O": "0.8628 0.8599 0.8748; 0.8849 0.8577 0.6234; 0.8636 0.8566 0.3750; 0.8866 0.8578 0.1249; 0.9336 0.5924 0.8233; 0.8208 0.5920 0.5715; 0.9347 0.5926 0.3231; 0.8194 0.5918 0.0723; 0.8631 0.3579 0.8734; 0.8852 0.3567 0.6236; 0.8620 0.3584 0.3754; 0.8853 0.3582 0.1244; 0.9338 0.0932 0.8237; 0.8195 0.0916 0.5711; 0.9344 0.0909 0.3244; 0.8203 0.0914 0.0730; 0.6115 0.8909 0.8741; 0.6354 0.8894 0.6248; 0.6128 0.8900 0.3750; 0.6347 0.8907 0.1253; 0.6835 0.6583 0.8229; 0.5707 0.6561 0.5739; 0.6836 0.6586 0.3240; 0.5689 0.6566 0.0746; 0.6116 0.3921 0.8746; 0.6346 0.3908 0.6243; 0.6124 0.3915 0.3758; 0.6343 0.3925 0.1242; 0.6827 0.1586 0.8228; 0.5698 0.1576 0.5741; 0.6840 0.1580 0.3246; 0.5700 0.1572 0.0736; 0.3621 0.8572 0.8747; 0.3850 0.8555 0.6244; 0.3623 0.8571 0.3742; 0.3842 0.8571 0.1251; 0.4344 0.5924 0.8232; 0.3203 0.5917 0.5711; 0.4346 0.5925 0.3235; 0.3197 0.5925 0.0714; 0.3629 0.3577 0.8742; 0.3860 0.3576 0.6241; 0.3627 0.3591 0.3743; 0.3851 0.3581 0.1229; 0.4334 0.0930 0.8225; 0.3191 0.0906 0.5721; 0.4334 0.0908 0.3226; 0.3187 0.0923 0.0736; 0.1124 0.8917 0.8757; 0.1349 0.8910 0.6239; 0.1130 0.8921 0.3751; 0.1351 0.8925 0.1250; 0.1838 0.6578 0.8252; 0.0713 0.6562 0.5726; 0.1839 0.6594 0.3234; 0.0702 0.6585 0.0747; 0.1127 0.3905 0.8743; 0.1339 0.3912 0.6242; 0.1118 0.3917 0.3744; 0.1363 0.3906 0.1239; 0.1835 0.1586 0.8233; 0.0691 0.1560 0.5745; 0.1840 0.1566 0.3227; 0.0697 0.1576 0.0711"}}, "notes_on_the_results": {"doubts": ["In every method the tetragonal cell has distorted with the cell's own period, and only 50 to 62% of the Hf and Zr that could have eight bonds keep them. That can halve its permittivity."]}, "run_times": ["one phase's search with PET-MAD, and its r²SCAN+rVV10 relaxations in our DFT code, 3 runs (96 atoms): 60 to 85 s each on 4 vCPUs (AMD EPYC).", "one phase's r²SCAN+rVV10 relaxations in our DFT code as a clamped film, with starts and steps from PET-MAD, 3 runs (96 atoms): 56 to 174 s each on 8 vCPUs (Intel Xeon).", "r²SCAN+rVV10 relaxations and responses to fields and strains, for 3 phases, in our DFT code (96 atoms): 5,684 s on 16 vCPUs (Intel Xeon).", "the phases relaxed again in r²SCAN, in our DFT code, with steps from PET-MAD (96 atoms): 195 s on 8 vCPUs (Intel Xeon).", "r²SCAN relaxations and responses to fields and strains, for 3 phases, in our DFT code (96 atoms): 3,212 s on 16 vCPUs (Intel Xeon).", "the phases relaxed again in PBEsol, in our DFT code, with steps from PET-MAD (96 atoms): 179 s on 8 vCPUs (Intel Xeon).", "PBEsol relaxations and responses to fields and strains, for 3 phases, in our DFT code (96 atoms): 1,666 s on 16 vCPUs (Intel Xeon).", "the phases relaxed again in LDA, in our DFT code, with steps from PET-MAD (96 atoms): 323 s on 8 vCPUs (Intel Xeon).", "LDA relaxations and responses to fields and strains, for 3 phases, in our DFT code (96 atoms): 992 s on 16 vCPUs (AMD EPYC).", "HSE06 single points in our DFT code, with a search for lower electronic states (96 atoms): 913 s on 16 vCPUs (AMD EPYC)."]}